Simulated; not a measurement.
{"film": "silicon-rich hydrogenated amorphous silicon nitride (SiN:H) with 13% H", "guest": "Zn", "charge": "0", "method": "Plane-wave PAW DFT in our DFT code, at Γ, in fixed periodic cells with one added atom of the guest. Many starts were proposed by a learned potential, and r²SCAN found every structure here, with a cutoff of 330 eV, coarse grids and a held total spin. Energies are single points at those structures, with a free spin and the program's search for lower electronic states, in r²SCAN, r²SCAN+rVV10 and PBEsol at 570 eV, and in HSE06 and DD-PBE0 at 510 eV. (The cutoffs are smooth, and the program's warnings quote their upper ends, 10% higher.) Another method may prefer another site, spin or path than r²SCAN's. DD-PBE0 is PBE0 with 1/ε∞ of exact exchange, here 0.25. A full shell with a wide gap was tested for a magnetic state only in r²SCAN. There is no spin–orbit coupling, and no thermal or zero-point term. A cell's highest filled and lowest empty Kohn–Sham levels are given where they lie at the guest, shifted for its images, which can put them outside the gap.", "cells": "The film is modelled by 5 periodic cells, with no surface, which were chosen from 12 for a low energy and a wide gap. Each was built from chosen groups, with no dangling bond, by Wooten, Winer and Weaire's bond switching on our own rough springs, at a chosen 2.6 g/cm³, so its chemistry is assumed, and a deposited film has more defects. The learned potential PET-MAD-S 1.6 then relaxed each, with or without a brief anneal, and kept whichever of 50 or more local disturbances lowered it, and r²SCAN+rVV10 relaxed it to zero stress. This record uses 2 of them.", "check_against_measurements": "This film and charge haven't been checked. In the method's main check, which it missed, singly charged ions' barriers in SiO₂ and As₂Se₃ were about a quarter too low. Six looser comparisons were from 56% too low to 31% too high, and four disputed or doubtful measurements were missed by factors of 2 to 9.", "known_errors": "Cells' barriers scatter by a median 21% of their mean. A missed chain leaves a barrier too high, and a missed site too low. Searched twice as hard from another seed, 11 barriers under 2.8 eV moved by a mean of 7% (37% at worst). Higher ones are usually too high: 11 moved by a mean of 12% (39% at worst), mostly downwards. The RPA, at r²SCAN's structures, differed from 113 full shells' barriers by a mean of 4%, and VASP's r²SCAN from 14 barriers by 1%. In cells four times as large, 9 barriers at charge +1 moved by a mean of 1.4%, and 3 other saddles weren't found again. Real films have rarer and deeper traps, and other defects, than a few small cells do.", "film_alone": {"atoms_in_a_cell": {"Si": 52, "N": 56, "H": 16}, "density_g_per_cm3": 2.63, "r²SCAN_permittivity_at_Γ_as_a_median_of_three_cells": {"static": 7.06, "optical": 4.07}, "gap_at_Γ_eV": {"r²SCAN": 2.62, "r²SCAN+rVV10": 2.59, "PBEsol": 2.21, "HSE06": 3.29, "DD-PBE0": 4.03}, "flaws_summed_over_these_cells": {"Si with 3 bonds": 2}}, "definitions": "A cell's barrier is the highest top on the lowest chain of hops found that takes the guest from its lowest site to a site at least 10 Å away, and counts from the lowest site. The search, in r²SCAN, pulled the guest from the low sites in many directions, ran elastic bands between some of them, converged the saddles that mattered, and relaxed to both sides of each. The other methods were run only at the first site and r²SCAN's one or two highest tops, so they can miss their own highest. It's that atom's own barrier, with no field and no other defect. The charge is the whole cell's, and the barrier has no correction for its images. The film's strain energy is that of its atoms as they stand, with the guest taken away, over the untouched film. Its lasting change compares the last site with the first, each emptied and relaxed. Two of the film's atoms count as bonded up to 0.33 Å over their covalent radii's sum, unless both are Si, Ge, B or P and they share two or more N, O or C neighbours. A bond is listed as broken or made only if their distance also changes by over 0.5 Å, and a metal's contacts with metals, Si or Ge aren't listed.", "this_charge's_mean_energy_over_the_stablest_at_mid-gap_eV": {"r²SCAN": 0.0, "HSE06": 0.0}, "mean_barrier_eV": {"r²SCAN": 2.28, "r²SCAN+rVV10": 2.28, "PBEsol": 1.81, "HSE06": 2.17, "DD-PBE0": 2.2}, "methods_spread_percent_of_r²SCAN's": 21, "methods_agree_on_the_cells'_order": true, "rates": {"about": "log₁₀ of the rate a second of such a move, from each method's mean barrier, with an assumed prefactor of 10¹³ a second, no field, and the film and the charge unchanged. An error of 0.2 eV is 1.5 powers of ten at 400 °C.", "100 °C": {"r²SCAN": -17.8, "r²SCAN+rVV10": -17.8, "PBEsol": -11.4, "HSE06": -16.3, "DD-PBE0": -16.7, "r²SCAN's_slowest_and_fastest_cells": [-18.7, -16.9]}, "400 °C": {"r²SCAN": -4.1, "r²SCAN+rVV10": -4.1, "PBEsol": -0.6, "HSE06": -3.2, "DD-PBE0": -3.5, "r²SCAN's_slowest_and_fastest_cells": [-4.6, -3.6]}}, "by_cell": {"cell 1": {"search": "3 paths that a learned potential proposed, 274 pulls (10 of them drawing together atoms of the film that had lost a bond) and 16 bands met 112 sites and 20 converged saddles, in 11,537 force calls, of which the last 3,822 gained little or nothing.", "barrier_eV": {"r²SCAN": 2.22, "r²SCAN+rVV10": 2.19, "PBEsol": 1.66, "HSE06": 2.17, "DD-PBE0": 2.2, "r²SCAN in VASP 6.6.1": 2.22}, "r²SCAN": {"lowest_site": {"film's_bonds_changed": {"broken": {"N–H": 1}}, "neighbours_Å": "H 1.50, H 1.93, N 1.94", "cell's_moment_μB": 0, "film's_strain_energy_eV": 4.49, "atoms_within_3.6_Å_of_the_guest_xyz": "H -0.59 -1.20 0.70; H 0.13 -0.58 -1.83; N 0.44 1.67 -0.88; H -1.38 1.36 1.17; N 2.18 -0.23 1.62; Si -0.90 2.11 -1.82; H -1.07 -0.17 2.82; Si 2.10 2.07 -0.71; Si -0.72 -0.42 -3.03; N -2.43 1.69 -1.08; Si 2.02 1.43 2.14; Si -2.49 2.13 0.56; N 3.28 0.70 -0.87; N 2.20 2.64 0.95"}, "highest_top": {"distance_from_the_lowest_site_Å": 8.3, "film's_bonds_changed_since_then": {"made": {"Si–Si": 1, "N–H": 1}}, "neighbours_Å": "H 1.76, H 2.12", "cell's_moment_μB": 0, "film's_strain_energy_eV": 1.99, "atoms_within_3.6_Å_of_the_guest_xyz": "H 0.09 -1.06 1.40; H 0.40 1.77 1.09; N 0.27 -1.49 -2.08; N -2.59 0.37 -0.34; Si 1.25 -2.66 -1.22; Si 1.30 -2.29 1.89; Si -1.49 -1.67 -2.45; N 2.64 -1.22 1.63; Si 1.08 2.12 2.38; N 1.08 -3.20 0.41; Si -2.55 1.18 -1.94; Si -2.94 1.43 1.07; N -1.84 -0.52 2.90; N -1.89 -0.03 -3.02; Si -0.62 -1.78 3.06"}, "hops": [{"top_eV": 1.84, "neighbours_at_the_top_Å": "H 1.66, N 2.32", "next_site_eV": 0.64, "neighbours_there_Å": "none (the nearest is H at 2.45)", "guest_moves_Å": 1.5, "film's_largest_move_Å": 2.5, "lesser_sites_passed": 1}, {"top_eV": 1.33, "neighbours_at_the_top_Å": "H 2.07", "next_site_eV": 0.4, "neighbours_there_Å": "none (the nearest is H at 2.63)", "guest_moves_Å": 5.0, "film's_largest_move_Å": 1.5, "lesser_sites_passed": 2}, {"top_eV": 2.07, "neighbours_at_the_top_Å": "none (the nearest is H at 2.65)", "next_site_eV": 1.65, "neighbours_there_Å": "none (the nearest is H at 2.65)", "guest_moves_Å": 0.0, "film's_largest_move_Å": 1.8}, {"top_eV": 2.22, "neighbours_at_the_top_Å": "H 1.76, H 2.12", "next_site_eV": 1.86, "neighbours_there_Å": "H 1.50, N 1.99", "guest_moves_Å": 3.0, "film's_largest_move_Å": 2.3}, {"top_eV": 2.19, "neighbours_at_the_top_Å": "H 1.63, N 2.09, Si 2.61", "next_site_eV": 1.27, "neighbours_there_Å": "N 2.17, N 2.42, Si 2.43, Si 2.68", "guest_moves_Å": 2.6, "film's_largest_move_Å": 0.9}], "film's_bonds_changed_at_the_end": {"made": {"N–H": 1}}, "lasting_change_in_the_film_eV": 0.0}}, "cell 2": {"search": "5 paths that a learned potential proposed, 153 pulls (30 of them drawing together atoms of the film that had lost a bond) and 12 bands met 92 sites and 18 converged saddles, in 7,587 force calls, of which the last 3,854 gained little or nothing.", "barrier_eV": {"r²SCAN": 2.35, "r²SCAN+rVV10": 2.37, "PBEsol": 1.96, "HSE06": 2.18, "DD-PBE0": 2.19}, "r²SCAN": {"lowest_site": {"film's_bonds_changed": {"broken": {"N–H": 1}}, "neighbours_Å": "H 1.51, N 1.88, N 2.41", "cell's_moment_μB": 0, "film's_strain_energy_eV": 4.86, "atoms_within_3.6_Å_of_the_guest_xyz": "H -0.18 -0.06 -1.50; N 1.14 0.40 1.44; H -0.31 -2.34 0.18; N -2.37 0.14 0.40; N -1.07 2.49 0.93; Si 1.80 1.97 1.25; Si -2.66 0.52 -1.33; Si 0.95 -0.27 2.95; N 2.06 2.31 -0.39; H 2.13 -2.31 0.05; H 0.49 1.47 -2.80; Si -2.44 1.63 1.44; H 2.68 1.68 -0.89; N -2.02 2.10 -1.78; Si -1.19 3.16 -0.68"}, "highest_top": {"distance_from_the_lowest_site_Å": 9.4, "film's_bonds_changed_since_then": {"broken": {"Si–N": 1}, "made": {"N–H": 1}}, "neighbours_Å": "N 2.07, N 2.12, Si 2.31", "cell's_moment_μB": 0, "highest_filled_level": {"over_the_film's_valence_edge_eV": 0.53, "share_on_the_guest": 0.22}, "film's_strain_energy_eV": 2.82, "atoms_within_3.6_Å_of_the_guest_xyz": "N -0.39 0.89 1.83; N -1.05 -1.82 -0.24; H -0.25 2.21 -0.38; Si 1.64 -0.45 1.56; H 0.33 -1.15 -2.08; H -1.27 -1.84 -1.24; Si 0.04 2.33 1.10; H 1.21 -1.86 1.50; H -1.96 -0.27 -2.01; Si 0.44 -2.84 -0.22; Si 1.79 -1.42 -2.09; N 2.06 -2.29 -0.62; Si -1.85 0.49 2.53; N -2.30 -1.14 2.07; N 2.61 0.06 -2.06; Si -2.57 -2.04 0.64; N 3.31 -0.19 1.07; N 1.65 2.89 1.20"}, "hops": [{"top_eV": 2.06, "neighbours_at_the_top_Å": "H 1.57, H 1.65, N 1.86, H 2.00", "next_site_eV": 0.82, "neighbours_there_Å": "N 1.94, H 2.08, Si 2.34", "guest_moves_Å": 1.9, "film's_largest_move_Å": 2.9, "lesser_sites_passed": 1}, {"top_eV": 1.52, "neighbours_at_the_top_Å": "H 1.75, H 1.79, H 2.10, Si 2.34", "next_site_eV": 0.38, "neighbours_there_Å": "H 1.54, Si 2.37", "guest_moves_Å": 0.7, "film's_largest_move_Å": 2.2}, {"top_eV": 2.09, "neighbours_at_the_top_Å": "H 1.53, H 1.74, N 1.94, Si 2.65", "next_site_eV": 1.39, "neighbours_there_Å": "N 1.89, H 1.99, Si 2.28, Si 2.38, Si 2.44, Si 2.47", "guest_moves_Å": 3.5, "film's_largest_move_Å": 2.4, "lesser_sites_passed": 2}, {"top_eV": 1.74, "neighbours_at_the_top_Å": "N 1.90, H 2.05, Si 2.16, Si 2.33, Si 2.42, Si 2.79", "next_site_eV": 1.39, "neighbours_there_Å": "H 1.78, N 1.95, Si 2.25, Si 2.34, Si 2.36", "guest_moves_Å": 0.6, "film's_largest_move_Å": 1.1}, {"top_eV": 1.58, "neighbours_at_the_top_Å": "N 2.06, Si 2.14, N 2.21, Si 2.27, Si 2.43, Si 2.45", "next_site_eV": 0.8, "neighbours_there_Å": "N 2.13, N 2.35, Si 2.35", "guest_moves_Å": 2.9, "film's_largest_move_Å": 1.3}, {"top_eV": 2.35, "neighbours_at_the_top_Å": "N 2.07, N 2.12, Si 2.31", "next_site_eV": 1.63, "neighbours_there_Å": "N 1.87, N 2.02, Si 2.24", "guest_moves_Å": 5.3, "film's_largest_move_Å": 2.0, "lesser_sites_passed": 1}], "film's_bonds_changed_at_the_end": {"broken": {"Si–N": 1}, "made": {"N–H": 1}}, "lasting_change_in_the_film_eV": -2.26}}}, "doubts": ["Some of these results are doubtful; see the notes after them."], "notes_on_the_results": {"doubts": ["In cell 1 the guest leaves the film damaged, so a lower way probably exists, which may be a collective one."]}, "run_times": ["further relaxations at one charge, in r²SCAN at the searches' cutoff, in our DFT code, 2 runs (125 atoms): 1,545 to 2,745 s each on 8 vCPUs (Intel Xeon).", "a stretch of the search for hops, in r²SCAN at the searches' cutoff, in our DFT code, 5 runs (125 atoms): 749 to 7,519 s each on 16 vCPUs (AMD EPYC, Intel Xeon).", "searches for saddles and their ends with a learned potential, and not DFT, 4 runs (125 atoms): 561 to 675 s each on one shared H100.", "saddles from proposed paths, in r²SCAN at the searches' cutoff, in our DFT code, 2 runs (125 atoms): 2,296 to 3,964 s each on 8 vCPUs (Intel Xeon).", "bands that could complete a lower chain, in r²SCAN at the searches' cutoff, in our DFT code, 3 runs (125 atoms): 35 to 70 s each on one H100.", "a stretch of the search for hops, in r²SCAN at the searches' cutoff, in our DFT code (125 atoms): 377 s on one H100.", "single points in r²SCAN, with the search for lower states, in our DFT code, 8 runs (124 to 125 atoms): 65 to 869 s each on 8 vCPUs (AMD EPYC 9755, Intel Xeon, Intel Xeon Platinum 8488C).", "single points in r²SCAN, then r²SCAN+rVV10, then PBEsol, with the search for lower states, in our DFT code, 5 runs (125 atoms): 88 to 211 s each on 8 vCPUs (AMD EPYC 9755, Intel Xeon).", "single points in HSE06, then DD-PBE0, with the search for lower states, in our DFT code, 5 runs (125 atoms): 14 to 41 s each on one H100.", "relaxations of the film with the guest taken out, in r²SCAN at the searches' cutoff, in our DFT code, 2 runs (124 atoms): 174 to 698 s each on 4 vCPUs (AMD EPYC 9755, Intel Xeon)."]}